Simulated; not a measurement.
{"material": "amorphous SiO₂/largely crystalline HfO₂ with an oxide layer of 75% P and 25% Nb", "family": "dipole layers between amorphous silica and largely crystalline hafnia", "design": {"dopant": "Nb", "codopant": "P", "share": 75}, "added_cations_1e14_per_cm2": {"Nb": 1.81, "P": 5.44}, "method": "Learned potentials made this structure. NEP89 quenched the two films, and PET-MAD relaxed them, and then, with every mass set to 25 u, melted the middle of the stack at 5000 K, held it at 3200 K for 4.5 ps, cooled it to 1400 K in 9 ps and then to 100 K, and relaxed it. r²SCAN at 500 eV (PAW, Γ point, dipole correction) then relaxed it for up to 12 steps, towards 0.12 eV/Å. Atoms tagged 0 stayed where the potentials put them, and those tagged 2 moved as one body. The undoped stacks' and crystalline oxides' values were calculated beforehand in the DFT code, with the same PAW files. A threshold shift is the vacuum step of a blank, which is the same stack with a layer of HfO₂, less this stack's. Each film's order is measured by the strongest Bragg peak of its outermost 12 cations, which is 1 in a perfect crystal. With only that many atoms, even a glass has a sizeable peak by chance. They are mostly atoms that are held during the melt, so either film can be less ordered nearer the layer. A cell counts only if a chain of bonds to oxygen joins the silica to the hafnia. By our own rule, a bond is within 1.25 times the sum of two covalent radii, or 3.1 Å for Ag, Cd, Hg, Tl, Pb, Bi and Po. This test wasn't applied to the blank's cells, or to those of the check against measurements. In trials with P alone, no chain of bonds joined the silica to the hafnia in 3 of 16 cells. The shift of such a cell is that of two separate faces with the oxide between them, and not of a bonded gate stack.", "check_against_measurements": "This method missed its check: for six elements, differences between mean shifts were 0.32 V off, where 0.25 was allowed and predicting no change gives 0.44. That supports a large change's direction, and not its size. The other quantities are unchecked. No measured shift was compared for Nb. No measured shift was compared for P.", "limits": "There is no silicon channel, gate metal or fixed charge, and the layer was put at the interface by hand. The potentials have no explicit long-range electrostatics. PET-MAD's energies favour large dipoles more than r²SCAN's do, so it probably exaggerates differences between layers. The slab's free faces can set its gap. The melt's height is fixed by an assumed volume for each oxide, which the added thickness mostly repeats.", "zero_of_the_shifts": "The blank only adds HfO₂ to HfO₂, which should shift nothing, yet its vacuum step lies 0.26 ± 0.05 V from that of the stack with no layer, for an unknown cause. So the zero of these shifts is unsure by about that much, and those from the blank were mostly more negative than the measured ones.", "threshold_shift_of_all_cells_V": {"mean": -0.595, "standard_error": 0.086, "cells": 114, "mean_from_the_stack_with_no_layer": -0.318}, "r2SCAN": {"vacuum_step_hafnia_less_silica_eV": -1.377, "slab_gap_eV": 3.316, "highest_filled_state_shares": {"O": 0.95, "Si": 0.0, "Hf": 0.04, "P": 0.0, "Nb": 0.01}, "lowest_empty_state_shares": {"O": 0.44, "Si": 0.0, "Hf": 0.55, "P": 0.0, "Nb": 0.01}, "threshold_shift_V": -1.008, "largest_force_left_eV_per_angstrom": 0.106, "dopants": {"Nb": {"effective_coordination_number": 5.23, "oxygen_bond_angstrom": 1.943, "share_of_its_oxygens_on_Si": 0.18, "share_of_its_oxygens_on_Hf": 0.55}, "P": {"effective_coordination_number": 3.93, "oxygen_bond_angstrom": 1.536, "share_of_its_oxygens_on_Si": 0.22, "share_of_its_oxygens_on_Hf": 0.57}}, "strongest_Bragg_peak_of_the_outermost": {"Hf": 1.0, "Si": 0.48}, "fewest_bonds_to_cut_to_part_the_films": 4, "Si_O_Si_bridges": 44, "oxygens_on_one_Si": 8, "O_O_bonds": 0}, "structure_from_the_learned_potentials": {"cell_angstrom": [10.5, 10.5, 30.0], "elements": "O Si Si Si O O O Si O O O Si Si O Si O Si Si Si O Si O O Si O O O Si Si O O O O O Si O O Si O O Si O O O O Si O O Si O O O O Si O Si O O O Si Si O O Si O O O O O O O O Hf O O Hf O O O O Hf O O Hf Hf O Hf O O O Hf O Hf O O O O O Hf O Hf O O O Hf O O Hf O O Hf Hf O O Hf O O O O Hf Hf O O O O Hf O Hf O O Hf O O O Hf O O O Hf O Hf O O Hf O P O O O O O P O P Nb O O O Nb O O O P O O O O O P O P O", "tags": "1110001111100100011011100101100111000101100000110010101100000111001000012121221112122112221111122121211122121111212222112211112222121122222211211111111111111111111111111111", "positions_angstrom": [[3.116, 2.864, 13.968], [3.97, 5.109, 10.993], [6.442, 7.341, 9.01], [1.159, 3.825, 5.854], [6.919, 7.622, 5.869], [6.469, 1.469, 6.091], [9.942, 4.125, 9.784], [8.751, 3.487, 10.754], [10.218, 10.348, 12.328], [7.803, 0.312, 11.088], [6.628, 9.224, 14.175], [8.874, 3.632, 6.179], [10.361, 4.846, 8.354], [4.575, 0.561, 14.057], [3.841, 4.795, 5.657], [1.033, 4.197, 7.44], [7.846, 0.888, 6.768], [7.13, 1.088, 9.8], [4.651, 9.745, 9.825], [4.77, 3.497, 5.258], [6.95, 5.778, 11.542], [9.92, 0.899, 9.893], [3.878, 9.284, 11.216], [8.081, 8.376, 6.753], [1.217, 0.791, 8.09], [8.08, 4.647, 11.658], [1.856, 8.238, 7.271], [5.73, 10.299, 14.972], [0.549, 10.467, 9.269], [8.982, 2.022, 6.472], [10.392, 9.069, 8.723], [3.313, 6.616, 10.808], [5.547, 8.425, 9.745], [7.178, 6.978, 12.6], [2.26, 1.358, 6.988], [3.602, 4.779, 7.256], [3.718, 9.927, 8.481], [9.313, 0.832, 11.401], [2.317, 4.683, 5.065], [7.517, 2.68, 9.978], [3.125, 1.223, 14.187], [7.567, 8.204, 8.312], [1.594, 2.268, 5.839], [10.159, 4.002, 5.227], [4.715, 6.122, 5.336], [6.066, 3.047, 6.142], [8.05, 2.803, 16.522], [5.55, 0.611, 9.901], [0.318, 7.854, 7.747], [0.245, 6.421, 8.52], [1.593, 10.305, 10.512], [8.157, 9.908, 6.212], [2.123, 0.492, 13.149], [4.162, 3.597, 8.199], [9.306, 2.386, 11.826], [3.192, 7.922, 11.804], [7.372, 3.883, 5.617], [3.384, 2.216, 7.8], [7.768, 0.681, 8.354], [3.17, 9.232, 7.104], [5.41, 7.195, 6.346], [4.028, 4.166, 9.692], [7.092, 6.308, 10.022], [1.312, 10.042, 12.099], [5.585, 6.609, 7.861], [2.811, 0.039, 6.211], [5.426, 5.206, 11.659], [9.612, 7.793, 6.626], [8.996, 4.578, 7.502], [4.389, 8.449, 6.414], [5.712, 3.369, 7.713], [6.772, 1.036, 15.343], [4.224, 0.02, 24.506], [5.097, 10.479, 19.775], [5.697, 0.021, 23.122], [3.355, 0.333, 20.939], [2.932, 8.778, 24.879], [8.217, 7.019, 22.927], [2.489, 8.972, 21.11], [9.482, 8.805, 21.493], [0.66, 1.501, 19.233], [8.22, 3.52, 22.928], [0.82, 7.526, 16.494], [4.224, 3.521, 24.509], [6.809, 5.273, 23.413], [7.485, 10.043, 19.431], [2.666, 7.022, 20.562], [5.692, 7.022, 23.119], [0.125, 1.77, 24.93], [0.125, 8.772, 24.932], [6.052, 2.081, 19.642], [9.75, 5.175, 21.778], [8.65, 3.713, 20.941], [7.194, 1.702, 21.288], [2.258, 5.083, 21.155], [2.971, 0.022, 22.921], [5.372, 8.769, 24.934], [4.518, 6.131, 20.631], [9.476, 3.52, 24.51], [4.428, 2.085, 21.054], [1.558, 5.275, 23.407], [1.81, 1.52, 20.982], [9.764, 1.901, 20.682], [10.467, 2.941, 18.059], [1.562, 1.773, 23.406], [0.44, 7.024, 23.116], [3.26, 7.177, 15.58], [6.812, 1.771, 23.414], [2.824, 7.609, 18.655], [7.812, 3.051, 19.146], [4.331, 8.008, 17.169], [9.361, 6.892, 20.891], [5.696, 3.522, 23.122], [9.36, 5.019, 19.387], [1.561, 8.773, 23.405], [0.446, 0.022, 23.116], [0.123, 5.272, 24.932], [5.37, 5.272, 24.935], [0.705, 0.363, 17.231], [4.073, 4.16, 21.154], [9.474, 7.021, 24.509], [8.222, 0.015, 22.929], [6.859, 4.854, 21.21], [5.119, 3.865, 19.44], [2.678, 1.197, 18.378], [8.869, 0.02, 20.88], [2.969, 3.523, 22.925], [9.479, 0.019, 24.508], [8.183, 5.273, 24.883], [8.185, 1.773, 24.884], [0.872, 8.529, 18.343], [2.929, 5.277, 24.878], [10.472, 10.144, 19.483], [4.854, 6.08, 17.701], [6.81, 8.771, 23.412], [2.965, 7.03, 22.923], [0.444, 3.523, 23.117], [2.933, 1.774, 24.878], [4.221, 7.023, 24.507], [5.373, 1.771, 24.935], [6.192, 5.911, 19.421], [2.299, 5.387, 14.066], [8.183, 8.77, 24.885], [5.959, 5.223, 16.212], [7.226, 5.16, 17.76], [3.55, 6.322, 14.385], [5.636, 3.198, 15.999], [3.84, 7.293, 13.191], [7.416, 5.556, 14.848], [0.662, 7.253, 19.899], [0.816, 3.584, 13.147], [2.222, 0.431, 17.092], [6.314, 8.867, 21.285], [9.845, 7.118, 16.562], [8.992, 4.106, 17.832], [2.976, 4.263, 11.964], [9.418, 7.877, 17.833], [2.655, 9.47, 17.216], [7.333, 7.376, 14.484], [6.027, 7.338, 15.869], [6.183, 1.487, 17.704], [7.703, 7.03, 19.906], [2.206, 3.96, 13.277], [2.668, 1.103, 15.779], [9.076, 7.664, 15.313], [5.659, 8.244, 18.898], [9.686, 5.587, 16.646], [1.728, 8.465, 12.284], [6.671, 2.149, 16.419], [4.681, 5.354, 14.528], [6.183, 9.33, 19.857], [5.03, 9.692, 16.272]]}, "structure_after_r2SCAN": {"cell_angstrom": [10.5, 10.5, 30.0], "elements": "O Si Si Si O O O Si O O O Si Si O Si O Si Si Si O Si O O Si O O O Si Si O O O O O Si O O Si O O Si O O O O Si O O Si O O O O Si O Si O O O Si Si O O Si O O O O O O O O Hf O O Hf O O O O Hf O O Hf Hf O Hf O O O Hf O Hf O O O O O Hf O Hf O O O Hf O O Hf O O Hf Hf O O Hf O O O O Hf Hf O O O O Hf O Hf O O Hf O O O Hf O O O Hf O Hf O O Hf O P O O O O O P O P Nb O O O Nb O O O P O O O O O P O P O", "tags": "1110001111100100011011100101100111000101100000110010101100000111001000012121221112122112221111122121211122121111212222112211112222121122222211211111111111111111111111111111", "positions_angstrom": [[3.167, 2.868, 13.871], [3.938, 5.125, 10.966], [6.443, 7.339, 9.005], [1.159, 3.825, 5.854], [6.919, 7.622, 5.869], [6.469, 1.469, 6.091], [9.937, 4.139, 9.787], [8.74, 3.491, 10.746], [10.236, 10.371, 12.324], [7.811, 0.32, 11.086], [6.685, 9.244, 14.021], [8.874, 3.632, 6.179], [10.361, 4.846, 8.354], [4.661, 0.596, 13.939], [3.841, 4.795, 5.657], [1.033, 4.197, 7.44], [7.846, 0.888, 6.768], [7.131, 1.087, 9.8], [4.657, 9.742, 9.821], [4.77, 3.497, 5.258], [6.926, 5.771, 11.508], [9.92, 0.899, 9.886], [3.872, 9.278, 11.203], [8.081, 8.376, 6.753], [1.217, 0.791, 8.09], [8.045, 4.633, 11.652], [1.856, 8.238, 7.271], [5.816, 10.321, 14.844], [0.55, 10.468, 9.269], [8.982, 2.022, 6.472], [10.392, 9.069, 8.723], [3.288, 6.632, 10.736], [5.554, 8.422, 9.746], [7.168, 7.008, 12.508], [2.26, 1.358, 6.988], [3.602, 4.779, 7.256], [3.718, 9.927, 8.481], [9.32, 0.844, 11.395], [2.317, 4.683, 5.065], [7.515, 2.679, 9.968], [3.205, 1.236, 14.123], [7.567, 8.204, 8.312], [1.594, 2.268, 5.839], [10.159, 4.002, 5.227], [4.715, 6.122, 5.336], [6.066, 3.047, 6.142], [8.209, 2.787, 16.364], [5.553, 0.609, 9.895], [0.318, 7.854, 7.747], [0.245, 6.421, 8.52], [1.6, 10.325, 10.508], [8.157, 9.908, 6.212], [2.163, 0.468, 13.15], [4.162, 3.597, 8.199], [9.317, 2.399, 11.809], [3.168, 7.916, 11.76], [7.372, 3.883, 5.617], [3.384, 2.216, 7.8], [7.768, 0.681, 8.354], [3.17, 9.232, 7.104], [5.41, 7.195, 6.346], [4.005, 4.147, 9.692], [7.079, 6.265, 9.978], [1.323, 10.05, 12.093], [5.585, 6.609, 7.861], [2.811, 0.039, 6.211], [5.392, 5.221, 11.636], [9.612, 7.793, 6.626], [8.996, 4.578, 7.502], [4.389, 8.449, 6.414], [5.712, 3.369, 7.713], [6.904, 1.024, 15.196], [4.379, 0.017, 24.352], [5.234, 10.473, 19.616], [5.851, 0.018, 22.967], [3.474, 0.335, 20.766], [3.086, 8.774, 24.724], [8.371, 7.016, 22.773], [2.603, 8.976, 20.954], [9.603, 8.795, 21.326], [0.784, 1.539, 19.136], [8.374, 3.517, 22.774], [0.903, 7.571, 16.378], [4.379, 3.517, 24.355], [6.963, 5.27, 23.258], [7.621, 10.058, 19.244], [2.8, 7.01, 20.434], [5.846, 7.018, 22.965], [0.28, 1.767, 24.775], [0.279, 8.768, 24.777], [6.197, 2.068, 19.485], [9.88, 5.169, 21.636], [8.78, 3.717, 20.794], [7.331, 1.693, 21.133], [2.39, 5.077, 21.016], [3.125, 0.018, 22.766], [5.527, 8.766, 24.78], [4.643, 6.111, 20.483], [9.631, 3.517, 24.355], [4.566, 2.068, 20.908], [1.712, 5.272, 23.253], [1.945, 1.55, 20.878], [9.884, 1.902, 20.553], [10.64, 3.011, 17.962], [1.716, 1.769, 23.252], [0.595, 7.02, 22.962], [3.311, 7.182, 15.525], [6.966, 1.767, 23.26], [2.959, 7.623, 18.535], [7.961, 3.029, 18.986], [4.436, 8.025, 17.055], [9.479, 6.879, 20.741], [5.851, 3.518, 22.968], [9.449, 5.046, 19.244], [1.715, 8.77, 23.25], [0.6, 0.019, 22.961], [0.277, 5.269, 24.778], [5.524, 5.269, 24.781], [0.833, 0.487, 17.115], [4.209, 4.138, 20.991], [9.629, 7.018, 24.354], [8.377, 0.011, 22.774], [6.983, 4.824, 21.049], [5.254, 3.846, 19.282], [2.833, 1.138, 18.345], [8.99, 0.005, 20.728], [3.123, 3.52, 22.771], [9.634, 0.015, 24.354], [8.337, 5.27, 24.728], [8.34, 1.77, 24.729], [0.997, 8.528, 18.256], [3.083, 5.274, 24.724], [10.628, 10.16, 19.363], [4.976, 6.091, 17.559], [6.964, 8.768, 23.258], [3.119, 7.027, 22.768], [0.598, 3.52, 22.962], [3.087, 1.77, 24.723], [4.376, 7.019, 24.353], [5.527, 1.767, 24.78], [6.309, 5.916, 19.259], [2.31, 5.361, 14.088], [8.337, 8.767, 24.731], [6.08, 5.228, 16.062], [7.335, 5.135, 17.614], [3.566, 6.303, 14.344], [5.805, 3.209, 15.8], [3.812, 7.254, 13.127], [7.526, 5.593, 14.715], [0.802, 7.232, 19.77], [0.81, 3.562, 13.202], [2.347, 0.453, 17.018], [6.487, 8.902, 21.126], [9.931, 7.164, 16.468], [9.121, 4.103, 17.692], [2.9, 4.327, 11.93], [9.525, 7.897, 17.762], [2.726, 9.477, 17.084], [7.412, 7.426, 14.377], [6.097, 7.358, 15.724], [6.302, 1.521, 17.538], [7.803, 7.03, 19.787], [2.198, 3.959, 13.264], [2.849, 1.155, 15.741], [9.143, 7.731, 15.247], [5.791, 8.245, 18.751], [9.78, 5.633, 16.534], [1.706, 8.459, 12.244], [6.82, 2.156, 16.251], [4.711, 5.35, 14.46], [6.332, 9.336, 19.692], [5.124, 9.716, 16.149]]}, "notes_on_the_results": {"note": "This is one small cell. Its step scatters from cell to cell by 0.6 to 1.2 V, depending on the layer, so only the mean of many is a prediction. A state's shares are as the DFT code divides it among the atoms, and another division would give other shares. In 30 of the 114 cells in the mean, cutting 3 bonds or fewer would part the two films. The other 84 have a mean shift of −0.62 ± 0.10 V."}, "run_times": ["melt and quench of 2 cells with the learned potential PET-MAD, 64 runs (172 atoms): 2,128 to 6,033 s each on 4 vCPUs (AMD EPYC, Intel Xeon).", "r²SCAN relaxation, 127 runs (172 atoms): 105 to 955 s each on 16 vCPUs (AMD EPYC, Intel Xeon).", "HSE06 single point, 3 runs (172 atoms): 422 to 523 s each on 16 vCPUs (AMD EPYC, Intel Xeon)."]}